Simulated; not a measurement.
{"formula": "Li3In(BO3)2", "space_group": "P2_1/c", "property": "electric field gradients and quadrupole couplings", "method": {"name": "r²SCAN", "program": "dft", "known_error": "In our tests on 74 crystals, 83 quadrupole couplings of various elements lay typically 10% from the measured ones, and within 25% four times in five, though small ones can be far off."}, "notes": ["The gradients are for atoms at rest. Vzz is the tensor's principal value of largest size. A coupling is the size of eQVzz/h, for the isotope's tabulated quadrupole moment Q (Stone, IAEA, INDC(NDS)-0833, 2021). A site's number counts its element's sites in the structure's order.", "Spin–orbit coupling is left out, which can move the gradients at and beside In. In our tests it moved some heavy elements' by next to nothing, and Bi's in Bi₂Se₃ by over half.", "The remaining notes are on the crystal's structure and ground state.", "The gap in r²SCAN is typically 20 to 30% too narrow, by our tests."], "caution": "Some of these results are doubtful; see the notes after them.", "structure": {"cell": {"a": 5.179, "b": 8.94, "c": 11.277, "beta": 116.64}, "sites": [["Li", "4e", 0.0171, 0.0234, 0.1765], ["Li", "4e", 0.0492, 0.6591, 0.8802], ["Li", "4e", 0.4152, 0.0119, 0.5911], ["In", "4e", 0.4678, 0.6679, 0.6224], ["B", "4e", 0.0456, 0.1731, 0.3805], ["B", "4e", 0.4628, 0.1711, 0.1306], ["O", "4e", 0.1028, 0.185, 0.8468], ["O", "4e", 0.1812, 0.656, 0.0872], ["O", "4e", 0.2061, 0.0514, 0.3815], ["O", "4e", 0.3169, 0.6671, 0.4078], ["O", "4e", 0.3276, 0.0424, 0.1377], ["O", "4e", 0.3745, 0.196, 0.6638]], "relaxed_in": "r²SCAN", "starting_structure": "a measured one from the Crystallography Open Database"}, "values": {"sites": {"Li1": {"Vzz_1e21_V_per_m2": -0.079, "asymmetry": 0.57, "isotope": "7Li", "quadrupole_coupling_size_MHz": 0.076, "highest_NQR_line_MHz": 0.04}, "Li2": {"Vzz_1e21_V_per_m2": 0.101, "asymmetry": 0.14, "isotope": "7Li", "quadrupole_coupling_size_MHz": 0.098, "highest_NQR_line_MHz": 0.049}, "Li3": {"Vzz_1e21_V_per_m2": 0.149, "asymmetry": 0.37, "isotope": "7Li", "quadrupole_coupling_size_MHz": 0.144, "highest_NQR_line_MHz": 0.074}, "In": {"Vzz_1e21_V_per_m2": 2.65, "asymmetry": 0.9, "Vzz_axis": "towards a neighbouring O", "isotope": "115In", "quadrupole_coupling_size_MHz": 49.5, "highest_NQR_line_MHz": 7.68}, "B1": {"Vzz_1e21_V_per_m2": 2.67, "asymmetry": 0.18, "isotope": "11B", "quadrupole_coupling_size_MHz": 2.62, "highest_NQR_line_MHz": 1.32}, "B2": {"Vzz_1e21_V_per_m2": 2.8, "asymmetry": 0.03, "isotope": "11B", "quadrupole_coupling_size_MHz": 2.75, "highest_NQR_line_MHz": 1.37}, "O1": {"Vzz_1e21_V_per_m2": 6.35, "asymmetry": 0.77, "isotope": "17O", "quadrupole_coupling_size_MHz": 3.93, "highest_NQR_line_MHz": 1.08}, "O2": {"Vzz_1e21_V_per_m2": 6.5, "asymmetry": 0.33, "isotope": "17O", "quadrupole_coupling_size_MHz": 4.02, "highest_NQR_line_MHz": 1.18}, "O3": {"Vzz_1e21_V_per_m2": -6.37, "asymmetry": 0.61, "isotope": "17O", "quadrupole_coupling_size_MHz": 3.95, "highest_NQR_line_MHz": 1.11}, "O4": {"Vzz_1e21_V_per_m2": -7.81, "asymmetry": 0.54, "isotope": "17O", "quadrupole_coupling_size_MHz": 4.83, "highest_NQR_line_MHz": 1.38}, "O5": {"Vzz_1e21_V_per_m2": 6.73, "asymmetry": 0.35, "isotope": "17O", "quadrupole_coupling_size_MHz": 4.16, "highest_NQR_line_MHz": 1.22}, "O6": {"Vzz_1e21_V_per_m2": -7.97, "asymmetry": 0.59, "isotope": "17O", "quadrupole_coupling_size_MHz": 4.93, "highest_NQR_line_MHz": 1.4}}}, "ground_state": {"method": "r²SCAN", "program": "dft", "energy_above_hull_meV_per_atom": 5, "magnetic_order": "none"}, "notes_on_the_results": {"notes": ["By Löwdin's projections, In's p orbital along the axis of Vzz holds 0.38 electrons, and the two across it 0.37 each on average. These counts move charge from anions to cations, so they compare only between sites with like neighbours, and to about 0.03 electron. In our tests an imbalance of under 0.2 electron followed the gradient poorly.", "Where the asymmetry is near 1, Vzz's sign and axis say little."]}, "run_times": {"this_property": ["r²SCAN single point with electric field gradients (48 atoms, 90 k-points): 19 s on 16 vCPUs (AMD EPYC).", "r²SCAN single point (48 atoms, 90 k-points): 32 s on 16 vCPUs (AMD EPYC).", "Together these used 14 vCPU-minutes."]}}